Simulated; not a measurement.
{"formula": "ScMoO4Cl", "space_group": "P4/nmm", "property": "spin–orbit splittings at the band edges", "method": {"name": "r²SCAN with spin–orbit coupling", "program": "dft", "known_error": "In our tests on 11 semiconductors with no atom heavier than tellurium, r²SCAN's split-off energies were typically 5% under the measured ones (in Carrier and Wei, arXiv:cond-mat/0403409), while its gaps are usually too narrow, and its spin splittings have had only one test against measurement (Sakano et al., arXiv:1205.3005)."}, "notes": ["The bands, and so the gap, were made self-consistent with spin–orbit coupling, with no atom moved.", "The crystal has an inversion, which with time reversal keeps every level twofold, so no band's spins are split.", "The remaining notes are on the crystal's structure and ground state.", "In a wide-gap oxide of Ti, V, Nb, Ta, Mo or W, the gap in r²SCAN is typically 0 to 15% below the measured edge of absorption, by our tests."], "values": {"r²SCAN_gap_without_the_coupling_eV": 3.41, "r²SCAN_gap_with_the_coupling_eV": 3.38, "valence_top_at": "Z", "conduction_bottom_at": "Γ", "valence_spin_splitting_meV": 0, "valence_spin_splitting_coefficient_α_eV_Å": 0, "conduction_spin_splitting_meV": 0, "conduction_spin_splitting_coefficient_α_eV_Å": 0}, "structure": {"origin_choice": 2, "cell": {"a": 6.987, "c": 5.116}, "sites": [["Sc", "2c", 0.25, 0.25, 0.2382], ["Mo", "2a", 0.75, 0.25, 0], ["O", "8i", 0.25, 0.5445, 0.2], ["Cl", "2c", 0.25, 0.25, 0.7188]], "relaxed_in": "r²SCAN", "starting_structure": "a calculated one from the Open Quantum Materials Database"}, "ground_state": {"method": "r²SCAN", "program": "dft", "energy_above_hull_meV_per_atom": 0, "magnetic_order": "none"}, "notes_on_the_results": {"notes": ["Without the coupling, neither edge is a threefold level that lies clear of the other bands, so no split-off energy is given."]}, "run_times": {"this_property": ["r²SCAN+SOC single point with band energies (14 atoms, 48 k-points, with a search for the band edges over many further k-points): 9 s on 16 vCPUs (Intel Xeon)."]}}